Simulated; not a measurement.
{"formula": "CuGaMo2O8", "space_group": "C2/c", "property": "electric field gradients and quadrupole couplings", "method": {"name": "r²SCAN", "program": "dft", "known_error": "In our tests on 74 crystals, 83 quadrupole couplings of various elements lay typically 10% from the measured ones, and within 25% four times in five, though small ones can be far off."}, "notes": ["The gradients are for atoms at rest. Vzz is the tensor's principal value of largest size. A coupling is the size of eQVzz/h, for the isotope's tabulated quadrupole moment Q (Stone, IAEA, INDC(NDS)-0833, 2021). A site's number counts its element's sites in the structure's order.", "The remaining notes are on the crystal's structure and ground state.", "r²SCAN puts Cu's and Ag's filled d levels too high, so such a compound's gap is typically 0.8 to 1.5 eV too narrow, and can close."], "caution": "Some of these results are doubtful; see the notes after them.", "values": {"sites": {"Cu": {"Vzz_1e21_V_per_m2": -0.91, "asymmetry": 0.33, "Vzz_axis": "at 41° to its shortest bond (to O)", "isotope": "63Cu", "quadrupole_coupling_size_MHz": 4.82, "highest_NQR_line_MHz": 2.45}, "Ga": {"Vzz_1e21_V_per_m2": 2.49, "asymmetry": 0.67, "isotope": "69Ga", "quadrupole_coupling_size_MHz": 10.3, "highest_NQR_line_MHz": 5.52}, "Mo": {"Vzz_1e21_V_per_m2": 8.38, "asymmetry": 0.69, "isotope": "95Mo", "quadrupole_coupling_size_MHz": 4.46, "highest_NQR_line_MHz": 1.24}, "O1": {"Vzz_1e21_V_per_m2": -3.06, "asymmetry": 0.62, "isotope": "17O", "quadrupole_coupling_size_MHz": 1.89, "highest_NQR_line_MHz": 0.533}, "O2": {"Vzz_1e21_V_per_m2": -2.77, "asymmetry": 0.73, "isotope": "17O", "quadrupole_coupling_size_MHz": 1.71, "highest_NQR_line_MHz": 0.474}, "O3": {"Vzz_1e21_V_per_m2": 6.35, "asymmetry": 0.88, "isotope": "17O", "quadrupole_coupling_size_MHz": 3.93, "highest_NQR_line_MHz": 1.06}, "O4": {"Vzz_1e21_V_per_m2": -4.52, "asymmetry": 0.76, "isotope": "17O", "quadrupole_coupling_size_MHz": 2.8, "highest_NQR_line_MHz": 0.77}}}, "structure": {"cell": {"a": 9.187, "b": 11.347, "c": 4.879, "beta": 90.19}, "sites": [["Cu", "4e", 0, 0.1611, 0.25], ["Ga", "4e", 0, 0.6634, 0.25], ["Mo", "8f", 0.2478, 0.0927, 0.7475], ["O", "8f", 0.1186, 0.3164, 0.0832], ["O", "8f", 0.1203, 0.195, 0.6037], ["O", "8f", 0.1355, 0.4406, 0.5754], ["O", "8f", 0.142, 0.0501, 0.0567]], "relaxed_in": "r²SCAN", "starting_structure": "a guess, made by putting other elements into another crystal's structure, and relaxing or resizing it with learned potentials"}, "ground_state": {"method": "r²SCAN", "program": "dft", "energy_above_hull_meV_per_atom": 0, "magnetic_order": "none"}, "notes_on_the_results": {"notes": ["By Löwdin's projections, Cu's d orbitals hold 9.56 electrons, and dxy + dx²−y² − (dxz + dyz)/2 − dz² is −0.01, with z along the axis of Vzz. These counts move charge from anions to cations, so they compare only between sites with like neighbours, and to about 0.03 electron. A positive imbalance makes Vzz more positive, but uneven p orbitals, which aren't counted, often outweigh it.", "Where the asymmetry is near 1, Vzz's sign and axis say little."]}, "run_times": {"this_property": ["r²SCAN single point with electric field gradients (24 atoms, 168 k-points): 14 s on 16 vCPUs (AMD EPYC).", "r²SCAN single point (24 atoms, 168 k-points): 18 s on 16 vCPUs (AMD EPYC).", "Together these used 8.5 vCPU-minutes."]}}